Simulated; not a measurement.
{"material": "amorphous SiO₂/largely crystalline HfO₂ with an oxide layer of 75% Sr and 25% V", "family": "dipole layers between amorphous silica and largely crystalline hafnia", "design": {"dopant": "V", "codopant": "Sr", "share": 75}, "added_cations_1e14_per_cm2": {"Sr": 5.44, "V": 1.81}, "method": "Learned potentials made this structure. NEP89 quenched the two films, and PET-MAD relaxed them, and then, with every mass set to 25 u, melted the middle of the stack at 5000 K, held it at 3200 K for 4.5 ps, cooled it to 1400 K in 9 ps and then to 100 K, and relaxed it. r²SCAN at 500 eV (PAW, Γ point, dipole correction) then relaxed it for up to 12 steps, towards 0.12 eV/Å. Atoms tagged 0 stayed where the potentials put them, and those tagged 2 moved as one body. The undoped stacks' and crystalline oxides' values were calculated beforehand in the DFT code, with the same PAW files. A threshold shift is the vacuum step of a blank, which is the same stack with a layer of HfO₂, less this stack's.", "check_against_measurements": "This method missed its check: for six elements, differences between mean shifts were 0.32 V off, where 0.25 was allowed and predicting no change gives 0.44. That supports a large change's direction, and not its size. The other quantities are unchecked. Measured with Sr alone, in other stacks: the most negative of five caps of unknown dose (Kirsch et al., Applied Physics Letters, 2008), whose shifts were 0.25 to 0.6 V in size (Sivasubramani et al., VLSI Symposium 2007). No measured shift was compared for V.", "limits": "There is no silicon channel, gate metal or fixed charge, and the layer was put at the interface by hand. The potentials have no explicit long-range electrostatics. PET-MAD's energies favour large dipoles more than r²SCAN's do, so it probably exaggerates differences between layers. The slab's free faces can set its gap. The melt's height is fixed by an assumed volume for each oxide, which the added thickness mostly repeats.", "note": "This is one small glass. Its step scatters from glass to glass by 0.6 to 1.2 V, depending on the layer, so only the mean of many is a prediction. A state's shares are as the DFT code divides it among the atoms, and another division would give other shares.", "zero_of_the_shifts": "The blank only adds HfO₂ to HfO₂, which should shift nothing, yet its vacuum step lies 0.26 ± 0.05 V from that of the stack with no layer, for an unknown cause. So the zero of these shifts is unsure by about that much, and those from the blank were mostly more negative than the measured ones.", "threshold_shift_of_all_cells_V": {"mean": -0.966, "standard_error": 0.083, "cells": 128, "mean_from_the_stack_with_no_layer": -0.702}, "r2SCAN": {"vacuum_step_hafnia_less_silica_eV": 2.814, "slab_gap_eV": 1.243, "highest_filled_state_shares": {"Si": 0.0, "O": 0.94, "Hf": 0.05, "V": 0.01, "Sr": 0.0}, "lowest_empty_state_shares": {"Si": 0.31, "O": 0.66, "Hf": 0.0, "V": 0.01, "Sr": 0.02}, "threshold_shift_V": -4.054, "largest_force_left_eV_per_angstrom": 0.326, "dopants": {"Sr": {"effective_coordination_number": 4.54, "oxygen_bond_angstrom": 2.476, "share_of_its_oxygens_on_Si": 0.54, "share_of_its_oxygens_on_Hf": 0.58}, "V": {"effective_coordination_number": 3.54, "oxygen_bond_angstrom": 1.692, "share_of_its_oxygens_on_Si": 0.25, "share_of_its_oxygens_on_Hf": 0.5}}, "Si_O_Si_bridges": 42, "oxygens_on_one_Si": 12, "O_O_bonds": 0}, "structure_from_the_learned_potentials": {"cell_angstrom": [10.5, 10.5, 29.0], "elements": "Si Si O O O O Si Si O Si Si Si O O Si O O O O O Si Si Si O Si Si O O Si Si O Si O O O O O Si Si O O O O O O O O O O O Si O Si O O O Si O O O Si O O O O O O O O Si Si O O O O O Hf Hf Hf O O O Hf O O O O O Hf O Hf O Hf O O O O Hf O O Hf O Hf Hf Hf O O Hf Hf O Hf O O O O O Hf O O O O O Hf Hf Hf O Hf O Hf O O O O O O Hf O O O O O Hf O Hf V O O V O Sr O O Sr Sr Sr O O Sr Sr O O O O", "tags": "1110111010001000001010101001111100010000111001100100101001011110011001011121111112121222212121211222122211121122221211122121211222111122222211211111111111111111111", "positions_angstrom": [[2.099, 0.744, 12.221], [8.119, 1.044, 9.061], [1.703, 5.698, 9.419], [2.651, 1.291, 7.114], [4.001, 9.524, 14.736], [6.501, 9.302, 12.062], [2.415, 9.42, 14.734], [8.625, 1.405, 6.004], [7.877, 6.836, 12.534], [2.862, 2.906, 7.044], [1.826, 6.92, 8.397], [10.411, 3.842, 5.954], [5.634, 6.742, 11.804], [6.499, 3.457, 7.277], [7.624, 4.631, 7.322], [4.256, 3.054, 6.123], [7.015, 5.874, 6.498], [8.949, 10.359, 5.582], [1.666, 9.716, 16.108], [7.37, 8.236, 5.456], [9.8, 1.903, 11.227], [3.783, 0.12, 7.151], [2.888, 4.603, 9.716], [3.461, 9.398, 6.12], [6.912, 7.849, 11.693], [7.291, 8.768, 8.662], [8.755, 1.414, 7.647], [6.804, 1.514, 14.016], [8.229, 2.232, 13.994], [7.91, 3.751, 10.074], [8.752, 1.852, 12.428], [4.205, 6.674, 11.084], [2.096, 7.242, 5.251], [6.136, 8.044, 7.772], [7.091, 1.838, 5.518], [3.112, 6.263, 12.182], [9.135, 4.276, 6.867], [0.604, 6.722, 5.738], [6.324, 7.329, 6.308], [3.176, 3.6, 8.502], [0.818, 1.63, 11.692], [2.552, 10.326, 10.928], [9.516, 3.364, 10.41], [7.843, 4.937, 8.885], [9.776, 2.42, 5.372], [7.533, 7.918, 10.07], [3.93, 8.121, 10.443], [1.421, 3.504, 6.537], [3.222, 7.095, 7.574], [7.321, 4.444, 11.341], [3.409, 7.758, 6.096], [8.639, 8.682, 7.703], [3.764, 3.078, 13.557], [4.869, 7.239, 5.587], [3.377, 1.728, 12.613], [10.0, 7.893, 5.473], [8.78, 8.806, 6.054], [1.654, 8.337, 9.23], [7.026, 10.352, 8.91], [8.078, 3.89, 13.997], [2.069, 5.037, 12.387], [7.237, 2.3, 9.687], [2.263, 4.024, 11.088], [5.224, 0.85, 6.927], [3.758, 9.966, 8.612], [0.636, 5.783, 12.597], [4.227, 5.48, 9.967], [0.204, 5.249, 5.118], [0.657, 6.54, 7.355], [2.938, 9.228, 9.806], [5.748, 2.313, 6.405], [9.312, 0.77, 10.127], [5.043, 3.751, 12.8], [6.342, 2.852, 20.079], [7.912, 2.482, 23.877], [8.963, 5.921, 20.028], [7.45, 6.026, 18.677], [4.853, 4.324, 19.814], [4.612, 7.956, 19.755], [0.261, 6.092, 15.441], [2.959, 0.953, 18.262], [2.662, 5.986, 23.871], [10.093, 7.698, 19.752], [10.353, 2.484, 23.82], [3.523, 3.656, 18.208], [7.914, 5.98, 23.872], [2.655, 9.485, 23.874], [10.307, 7.737, 21.863], [9.058, 7.733, 23.45], [2.08, 7.831, 14.291], [6.471, 9.481, 22.35], [9.148, 2.55, 19.772], [9.059, 0.73, 23.452], [0.999, 5.999, 20.203], [7.584, 4.228, 22.06], [6.045, 7.529, 18.251], [8.84, 9.356, 19.974], [3.805, 0.733, 23.45], [5.057, 0.732, 21.865], [7.586, 0.729, 22.064], [6.633, 5.025, 13.245], [5.058, 7.731, 21.863], [3.805, 7.734, 23.447], [3.808, 4.234, 23.452], [9.824, 0.59, 19.727], [6.141, 9.313, 20.126], [9.923, 8.198, 14.061], [1.222, 5.986, 22.344], [7.321, 9.22, 18.5], [3.387, 7.975, 17.876], [6.472, 5.98, 22.349], [7.585, 7.733, 22.062], [5.057, 4.232, 21.867], [10.309, 0.733, 21.864], [0.839, 9.465, 20.193], [10.354, 5.985, 23.817], [2.257, 6.131, 18.2], [0.868, 4.566, 18.035], [1.168, 2.544, 20.039], [2.335, 7.737, 22.056], [2.336, 0.736, 22.058], [3.349, 9.384, 19.926], [6.47, 2.479, 22.35], [4.808, 4.155, 16.446], [1.219, 9.486, 22.345], [8.628, 7.637, 18.155], [7.424, 2.617, 18.482], [10.349, 9.486, 23.819], [1.222, 2.485, 22.347], [2.66, 2.485, 23.876], [6.894, 9.48, 16.57], [6.113, 2.569, 16.955], [6.246, 5.882, 20.295], [8.06, 0.71, 18.363], [5.096, 9.481, 23.817], [9.058, 4.23, 23.447], [5.102, 2.481, 23.824], [5.104, 5.985, 23.823], [7.907, 9.482, 23.882], [2.336, 4.235, 22.06], [3.656, 6.009, 19.677], [10.2, 4.315, 19.667], [10.308, 4.231, 21.862], [2.026, 9.517, 18.413], [2.725, 2.366, 19.142], [4.045, 2.744, 15.088], [3.415, 5.605, 16.586], [0.543, 7.024, 14.13], [9.316, 1.81, 15.081], [9.48, 6.198, 10.854], [0.897, 7.705, 18.197], [3.77, 2.506, 20.394], [9.61, 10.049, 16.06], [4.951, 7.618, 16.041], [5.963, 1.034, 11.922], [1.738, 10.348, 13.491], [5.908, 4.788, 18.064], [10.166, 3.892, 16.097], [5.426, 0.652, 15.796], [0.29, 0.272, 18.07], [8.557, 4.315, 17.988], [2.435, 4.063, 13.607], [5.794, 5.353, 15.022]]}, "structure_after_r2SCAN": {"cell_angstrom": [10.5, 10.5, 29.0], "elements": "Si Si O O O O Si Si O Si Si Si O O Si O O O O O Si Si Si O Si Si O O Si Si O Si O O O O O Si Si O O O O O O O O O O O Si O Si O O O Si O O O Si O O O O O O O O Si Si O O O O O Hf Hf Hf O O O Hf O O O O O Hf O Hf O Hf O O O O Hf O O Hf O Hf Hf Hf O O Hf Hf O Hf O O O O O Hf O O O O O Hf Hf Hf O Hf O Hf O O O O O O Hf O O O O O Hf O Hf V O O V O Sr O O Sr Sr Sr O O Sr Sr O O O O", "tags": "1110111010001000001010101001111100010000111001100100101001011110011001011121111112121222212121211222122211121122221211122121211222111122222211211111111111111111111", "positions_angstrom": [[2.125, 0.897, 12.15], [8.095, 1.057, 9.084], [1.714, 5.682, 9.387], [2.651, 1.291, 7.114], [4.231, 9.877, 14.32], [6.784, 9.264, 12.077], [2.655, 9.664, 14.562], [8.625, 1.405, 6.004], [8.014, 6.793, 12.483], [2.862, 2.906, 7.044], [1.826, 6.92, 8.397], [10.411, 3.842, 5.954], [5.752, 6.779, 11.717], [6.499, 3.457, 7.277], [7.624, 4.631, 7.322], [4.256, 3.054, 6.123], [7.015, 5.874, 6.498], [8.949, 10.359, 5.582], [2.131, 10.019, 16.008], [7.37, 8.236, 5.456], [9.8, 1.921, 11.217], [3.783, 0.12, 7.151], [2.936, 4.631, 9.713], [3.461, 9.398, 6.12], [7.073, 7.815, 11.651], [7.291, 8.768, 8.662], [8.755, 1.414, 7.647], [6.958, 1.62, 14.228], [8.357, 2.347, 14.056], [7.896, 3.734, 10.059], [8.883, 1.905, 12.498], [4.308, 6.714, 11.05], [2.096, 7.242, 5.251], [6.136, 8.044, 7.772], [7.091, 1.838, 5.518], [3.239, 6.318, 12.166], [9.135, 4.276, 6.867], [0.604, 6.722, 5.738], [6.324, 7.329, 6.308], [3.176, 3.6, 8.502], [0.868, 1.716, 11.522], [2.612, 10.381, 10.923], [9.51, 3.36, 10.362], [7.843, 4.937, 8.885], [9.776, 2.42, 5.372], [7.591, 7.881, 10.009], [3.996, 8.173, 10.441], [1.421, 3.504, 6.537], [3.222, 7.095, 7.574], [7.357, 4.48, 11.3], [3.409, 7.758, 6.096], [8.639, 8.682, 7.703], [3.825, 3.218, 13.544], [4.869, 7.239, 5.587], [3.362, 1.906, 12.561], [10.0, 7.893, 5.473], [8.78, 8.806, 6.054], [1.688, 8.333, 9.242], [7.026, 10.352, 8.91], [8.2, 3.998, 13.935], [2.169, 5.126, 12.388], [7.219, 2.328, 9.612], [2.341, 4.094, 11.102], [5.224, 0.85, 6.927], [3.758, 9.966, 8.612], [0.763, 5.912, 12.542], [4.259, 5.547, 9.896], [0.204, 5.249, 5.118], [0.657, 6.54, 7.355], [2.962, 9.25, 9.831], [5.748, 2.313, 6.405], [9.286, 0.779, 10.136], [5.056, 3.922, 12.764], [6.73, 3.147, 19.864], [8.3, 2.759, 23.709], [9.318, 6.194, 19.818], [7.788, 6.292, 18.482], [5.223, 4.606, 19.672], [4.96, 8.22, 19.635], [0.178, 6.533, 15.27], [3.447, 1.177, 18.06], [3.05, 6.264, 23.702], [10.42, 7.988, 19.6], [10.741, 2.762, 23.652], [3.809, 3.904, 18.102], [8.302, 6.258, 23.704], [3.043, 9.763, 23.706], [10.695, 8.015, 21.695], [9.446, 8.011, 23.281], [2.264, 8.083, 14.19], [6.859, 9.759, 22.181], [9.523, 2.824, 19.585], [9.447, 1.008, 23.284], [1.366, 6.28, 20.011], [7.972, 4.506, 21.892], [6.38, 7.783, 18.114], [9.177, 9.633, 19.809], [4.193, 1.01, 23.282], [5.445, 1.009, 21.697], [7.974, 1.007, 21.896], [6.736, 5.079, 13.207], [5.446, 8.008, 21.695], [4.193, 8.012, 23.279], [4.196, 4.511, 23.283], [10.191, 0.854, 19.597], [6.476, 9.601, 19.946], [10.144, 8.483, 13.568], [1.61, 6.264, 22.176], [7.633, 9.488, 18.35], [3.734, 8.257, 17.725], [6.86, 6.258, 22.18], [7.973, 8.01, 21.894], [5.445, 4.509, 21.698], [10.697, 1.01, 21.696], [1.178, 9.751, 20.024], [10.742, 6.263, 23.649], [2.557, 6.432, 18.107], [1.154, 4.891, 17.851], [1.573, 2.798, 19.846], [2.723, 8.014, 21.887], [2.725, 1.013, 21.89], [3.691, 9.645, 19.802], [6.859, 2.756, 22.182], [5.034, 4.401, 16.375], [1.607, 9.764, 22.176], [8.954, 7.93, 17.96], [7.812, 2.846, 18.297], [10.737, 9.764, 23.651], [1.61, 2.762, 22.178], [3.048, 2.763, 23.707], [6.968, 9.785, 16.482], [6.322, 2.811, 16.9], [6.623, 6.132, 20.116], [8.469, 0.948, 18.136], [5.484, 9.759, 23.649], [9.447, 4.508, 23.279], [5.49, 2.759, 23.655], [5.492, 6.263, 23.655], [8.295, 9.759, 23.714], [2.724, 4.512, 21.892], [4.018, 6.278, 19.518], [10.548, 4.601, 19.518], [10.696, 4.508, 21.693], [2.392, 9.796, 18.298], [3.127, 2.562, 19.027], [4.19, 2.875, 15.046], [3.642, 5.844, 16.442], [0.697, 7.312, 13.934], [9.544, 2.059, 15.085], [9.552, 6.061, 10.865], [1.222, 8.015, 18.033], [4.178, 2.756, 20.258], [9.949, 10.369, 16.052], [5.28, 7.851, 15.961], [5.64, 0.575, 12.706], [1.759, 10.541, 13.436], [6.167, 5.14, 17.852], [10.452, 4.206, 15.947], [5.264, 0.884, 16.22], [0.699, 0.604, 17.936], [8.843, 4.574, 17.771], [2.47, 4.178, 13.636], [5.984, 5.584, 14.927]]}, "run_times": ["melt and quench of 2 cells with the learned potential PET-MAD, 64 runs (163 atoms): 2,560 to 5,248 s each on 4 vCPUs (AMD EPYC, Intel Xeon).", "r²SCAN relaxation, 128 runs (163 atoms): 107 to 1,574 s each on 16 vCPUs (AMD EPYC, Intel Xeon).", "HSE06 single point, 4 runs (163 atoms): 439 to 1,027 s each on 16 vCPUs (AMD EPYC, Intel Xeon)."]}